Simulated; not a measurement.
{"formula": "BaCa2LaNi", "space_group": "P4/mmm", "property": "plasma frequency and Fermi velocity", "method": {"name": "r²SCAN", "program": "The DFT code and BoltzTraP2 26.3.1", "known_error": "In our tests on 28 metals, its plasma frequencies missed the measured ones by 13% in the median and were mostly too high, most of all in the magnets Fe and FeSn, at 1.7 and 2.6 times the measured."}, "notes": ["BoltzTraP2 interpolated the bands from 942 irreducible k-points. The sums over the Fermi surface are at 300 K, without spin–orbit coupling. The plasma frequency is Drude's, unscreened. All electrons are taken to have one mean free path λ, which isn't calculated. Correlations that make electrons heavier are left out.", "These are the figures of the magnetic order that is given, and can change much with that order."], "values": {"plasma_frequency_eV": 1.97, "rms_fermi_velocity_1e5_m_per_s": 2.92, "resistivity_times_mean_free_path_1e-16_ohm_m2": 39.9, "lowest_plasma_frequency_eV": 1.94, "highest_plasma_frequency_eV": 2.04, "resistivity_times_mean_free_path_along_best_axis_1e-16_ohm_m2": 35.5, "resistivity_times_mean_free_path_along_worst_axis_1e-16_ohm_m2": 42.5}, "structure": {"cell": {"a": 5.911, "c": 5.339}, "sites": [["Ba", "1a", 0, 0, 0], ["Ca", "2e", 0, 0.5, 0.5], ["La", "1c", 0.5, 0.5, 0], ["Ni", "1d", 0.5, 0.5, 0.5]], "relaxed_in": "r²SCAN", "starting_structure": "a calculated one from the Alexandria database"}, "ground_state": {"method": "r²SCAN", "program": "dft", "energy_above_hull_meV_per_atom": null, "magnetic_order": "antiferromagnetic"}, "notes_on_the_results": {"notes": ["The plasma frequency is 1.94 eV in the ab plane and 2.04 along c, with a root mean square of 1.97. On their own k-mesh, these sums have 0.65 states per eV and atom at the Fermi level.", "The resistivity times λ is 42.5 × 10⁻¹⁶ Ω m² in the ab plane and 35.5 along c, with a harmonic mean of 39.9.", "The remaining notes are on the crystal's structure and ground state.", "The spin density's absolute value adds up to 0.95 μB per formula unit, and the moments within atomic spheres, without their signs, to 0.13. Before it's relaxed, this state lies 2.7 meV per atom below the one without spin, and 2.8 on a finer k-mesh. DFT often gives a metal weak moments that the real one lacks, so this one's may not be real.", "The energy above the hull has no value, since the competing phases weren't searched for spins that no one atom holds, which could lower them too."]}, "run_times": {"this_property": ["r²SCAN single point with band energies, 3 runs (10 atoms, 294 k-points, spin-polarised): from 1.9 min (bands at 30 k-points) to 5.5 min (bands at 147 k-points) on 4 vCPUs (Intel Xeon), summing to 10 min.", "r²SCAN single point with band energies, 7 runs (10 atoms, 294 k-points, spin-polarised): from 56 s (bands at 320 k-points) to 6.3 min (bands at 471 k-points) on 16 vCPUs (Intel Xeon), summing to 20 min.", "BoltzTraP2, band interpolation and Boltzmann transport, 5 runs (10 atoms, 20 bands): from 4 s (30 irreducible k-points) to 16 s (942 irreducible k-points) on 4 vCPUs (AMD EPYC), summing to 35 s.", "Together these used 6.1 vCPU-hours."]}}